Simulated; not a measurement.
{"property": "adsorption energy", "adsorbate": "MeOH", "adsorbate_name": "methanol", "adsorbate_formula": "CH4O", "surface": "bare tetragonal W₂N(001), of the β-Mo₂N type", "series": ["Adsorption of water and the alcohols, ROH, on bare tetragonal W₂N(001), of the β-Mo₂N type, changing the group R", "Adsorption of MeOH on the bare (100) faces of cubic nitrides and carbides, changing the compound"], "definition": "The energy of the slab with one adsorbate, less those of the relaxed clean slab and the free adsorbate, so that a negative one means binding. It has no zero-point, thermal or spin–orbit term.", "method": "Plane-wave PAW DFT, with a dipole correction and Gaussian smearing of 0.2 eV, extrapolated to none. r²SCAN+rVV10 relaxed the slabs at a cutoff of 570 eV with a shifted 2×2 mesh, and their energies are single points with a Γ-centred 3×3 mesh. rev-vdW-DF2, vdW-DF2 and RPBE each relaxed the lowest structure and its references again, with no search of its own (so a looser form may be lower in it) and with the slab scaled to its own lattice, at 510 eV (570 for vdW-DF2). The free adsorbate is in a box, at Γ with 0.01 eV of smearing. The DFT code's cutoffs are the middle of a smooth edge, and its single points have its search for lower electronic states. The slab's runs have no spin.", "slab": "The slab was cut from the bulk crystal, with 4 atomic layers. The lowest 2 are held at the bulk's places. The best arrangements from annealing with the learned potential PET-MAD-S were at most 0.01 eV lower in DFT. Its cell has 64 W and 32 N, and one adsorbate on one side, which is 0.68 per nm².", "search": "The learned potential PET-MAD with D3 and another learned potential proposed poses from 208 starts and 48 further moves. DFT took a few steps in 10 trials, and went on to relax 5. The search was for the whole molecule, and didn't look for its reactions, whose products may lie much lower. Starts were put in contact, so a barrier may lie between the gas and a structure here.", "known_errors": "Against 5 measured energies of small molecules on RuO₂, IrO₂ and TiN, r²SCAN+rVV10 failed our check. It missed them by 0.47 eV on average (41% of their mean), mostly binding too strongly. The other methods' errors in the energies were 31% in rev-vdW-DF2, 17% in vdW-DF2 and 36% in RPBE. Against the RPA on its own structures, on Cu, Ru, Mo and TiN, r²SCAN+rVV10 bound molecules more strongly by 0.42 eV on average (44%, in 38 cases), and atoms and radicals by 0.45 eV (12%, in 17). rev-vdW-DF2 did so by 21% and 13%. In 70 random cases, two searches that were at least as thorough as this one differed by over 0.05 eV in five (by up to 1.2 eV, or about 50%), and in a sixth only one of them found a minimum with the molecule whole. So a lower structure is missed in a few per cent or more. In 25 cases, 1.3 to 2 times the area moved the energy by 0.02 eV on average (1%), and 0.19 at most. On ten metallic faces two more held layers moved CO's and O's energies by 0.06 eV on average (2%), and by 0.13 at most.", "notes": ["This ordered crystal is a model of the cubic phase, whose N atoms are disordered.", "The energies here count from a higher, metastable form."], "adsorption_energy_eV": {"r²SCAN+rVV10": -1.25, "rev-vdW-DF2": -1.12, "vdW-DF2": -0.99, "RPBE": -0.52}, "agreement": "The 4 functionals agree on the sign. They span 0.73 eV, or 58% of r²SCAN+rVV10's value.", "log10_of_the_desorption_rate_per_s": {"about": "Only an estimate, which takes the binding energy for the barrier. Its prefactor of 1e15 per second is assumed, and could be off by two or three powers of ten. Each 0.1 eV of error in the energy is about another, and r²SCAN+rVV10 mostly binds too strongly, so the true rate is probably higher, and may lie outside the range. A reaction may come first.", "150 °C": {"r²SCAN+rVV10": 0, "range_over_the_functionals": [0, 9]}, "300 °C": {"r²SCAN+rVV10": 4, "range_over_the_functionals": [4, 10]}}, "in_r²SCAN+rVV10": {"geometry": {"about": "A bond here is a distance within 0.4 Å of the sum of two covalent radii, or 0.3 Å with H.", "binding": "Its O is bonded to 1 W of the surface.", "bonds_to_the_surface": {"adsorbate O (which had bonds to 1 C and 1 H) to surface W (which had 3 N among its neighbours)": {"ang": [2.21], "bond_index_ICOBI": [0.33]}}, "height_of_its_lowest_O_over_the_outermost_N_and_W_ang": 2.1, "its_most_changed_bonds_free_and_adsorbed_ang": {"C–O": [[1.42, 1.446]], "O–H": [[0.96, 0.97]], "C–H": [[1.095, 1.09], [1.095, 1.092], [1.088, 1.088]]}, "angles_free_and_adsorbed_deg": {"at its bonded O": [[108.1], [110.2]]}, "largest_move_in_the_slab_but_for_H_ang": {"N": 0.06}, "shortest_distance_to_its_periodic_images_ang": 9.79}, "parts_of_the_energy_eV": {"straining_the_slab": 0.07, "straining_the_adsorbate": 0.03, "joining_the_two_in_those_shapes": -1.35}, "rVV10's_term_within_the_whole_eV": -0.25, "bader_charges_e": {"net_on_the_adsorbate's_atoms": -0.02, "at_its_closest_bonds_before_and_after": {"adsorbate O (which had bonds to 1 C and 1 H)": [-1.11, -1.18], "surface W (which had 3 N among its neighbours)": [1.0, 1.16]}}, "dipole_of_the_free_adsorbate_debye": 1.6, "work_function_clean_and_covered_eV": [3.88, 3.43], "d_band_centre_of_the_clean_site_from_the_fermi_level_eV": {"W": -0.34}, "vibrations": {"about": "Harmonic and unscaled. The slab is fixed. Modes against the surface are rough, and those under 100 cm⁻¹ aren't listed.", "free_per_cm": [3829, 3113, 3035, 2982, 1507, 1494, 1472, 1373, 1172, 1082, 1041, 301], "adsorbed_per_cm": [3629, 3133, 3108, 3018, 1490, 1473, 1451, 1334, 1167, 1077, 982, 519, 327, 202, 186, 115], "change_of_zero_point_energy_on_adsorption_eV": 0.06}, "other_relaxed_structures": [{"binding": "Its O is bonded to 1 W of the surface.", "closest_bonds": ["adsorbate O (which had bonds to 1 C and 1 H) to surface W (which had 2 N among its neighbours), 2.23 Å"], "energy_from_the_same_zero_eV": -1.15}], "structure": {"about": "In Å, from the slab's nearest atom, with z along the outward normal.", "cell_ang": [[12.103, 0.0, 0.0], [0.0, 12.103, 0.0], [0.0, 0.0, 23.0]], "adsorbate": ["C -0.97 -0.13 3.09", "O 0.17 -0.16 2.20", "H -1.64 -0.97 2.87", "H -0.61 -0.18 4.12", "H -1.48 0.81 2.90", "H 0.69 -0.96 2.34"], "nearest_atoms_of_the_slab": ["W 0.00 0.00 0.00", "N -1.53 -1.52 0.18", "N 1.52 1.54 0.18", "W -0.02 -3.04 -0.14", "W -3.05 -0.01 -0.14", "W 3.03 0.02 -0.14", "W -3.07 -3.06 -0.04", "W 2.99 -3.00 -0.03", "W 0.00 3.04 -0.14", "W -3.02 3.02 -0.03"]}}, "as_the_other_functionals_relaxed_it": {"rev-vdW-DF2": {"lattice_longer_by_percent": 0.4, "bond_from_its_O_to_W_ang": 2.22}, "vdW-DF2": {"lattice_longer_by_percent": 2.9, "bond_from_its_O_to_W_ang": 2.28, "note": "Relaxed again without the adsorbate, its slab ended 0.08 eV below its first form in this functional, and its energies count from that lower one."}, "RPBE": {"lattice_longer_by_percent": 1.2, "bond_from_its_O_to_W_ang": 2.3}}, "orbital_levels_from_the_vacuum_eV": {"about": "An empty level within 1.2 eV of the vacuum is left out.", "r²SCAN+rVV10": {"free_adsorbate": {"highest_filled": -6.6}}}, "runs_below": "They are those on the slab with its adsorbate, and any that ran out of memory. The references' had like inputs, and are left out with their warnings. The first steps were stopped after six on purpose, which the DFT code can call a failure.", "run_times": ["relaxations with a learned potential, and not DFT (102 atoms): 23 s on one shared H100.", "search for poses with the learned potential PET-MAD-S 1.6.0 and D3 (102 atoms): 1,056 s on 16 vCPUs (AMD EPYC).", "r²SCAN+rVV10 first steps from several poses in the DFT code, 3 runs (102 atoms): 542 to 2,153 s each on 8 vCPUs (AMD EPYC, Intel Xeon).", "r²SCAN+rVV10 relaxation, 5 runs (102 atoms): 582 to 1,360 s each on 8 vCPUs (AMD EPYC, Intel Xeon).", "r²SCAN+rVV10 forces at displaced structures, for vibrations, in the DFT code (102 atoms): 4,686 s on 8 vCPUs (Intel Xeon).", "r²SCAN+rVV10 single point, 3 runs (102 atoms): 622 to 1,085 s each on 16 vCPUs (Intel Xeon).", "rev-vdW-DF2 relaxation (102 atoms): 456 s on 8 vCPUs (Intel Xeon).", "rev-vdW-DF2 single point (102 atoms): 464 s on 16 vCPUs (Intel Xeon).", "vdW-DF2 relaxation (102 atoms): 1,624 s on 8 vCPUs (Intel Xeon).", "vdW-DF2 single point (102 atoms): 99 s on 16 vCPUs (AMD EPYC).", "RPBE relaxation (102 atoms): 1,579 s on 8 vCPUs (Intel Xeon).", "RPBE single point (102 atoms): 72 s on 16 vCPUs (AMD EPYC)."]}